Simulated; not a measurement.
{"formula": "Ba4BiAsO", "space_group": "I4mm", "property": "band gap", "method": {"name": "HSE06, without phonons or spin–orbit coupling, but for the values that name the coupling", "program": "dft", "known_error": "In our tests on 56 compounds of Tl, Pb or Bi, HSE06 without spin–orbit coupling missed the measured gap by 0.5 eV on average, and was usually too wide."}, "notes": ["The change that spin–orbit coupling makes to the gap is from HSE06 made self-consistent with it.", "In our tests on 16 gaps under 4 eV, HSE06 with the coupling was 0.2 eV narrower than measured on average, and it can be 1 eV narrower in an ionic crystal.", "Coordinates of k are in the reciprocal axes of the conventional cell.", "The remaining notes are on the crystal's structure and ground state.", "The ground state's two gaps alone don't show whether spin–orbit coupling has inverted the bands."], "values": {"band_gap_eV": 1.12, "gap_type": "direct", "valence_top_at": "zone-boundary point k = (0, 0, 1)", "conduction_bottom_at": "zone-boundary point k = (0, 0, 1)", "least_direct_gap_eV": 1.12, "band_gap_with_spin_orbit_eV": 0.7, "least_direct_gap_with_spin_orbit_eV": 0.7}, "structure": {"cell": {"a": 5.169, "c": 18.385}, "sites": [["Ba", "2a", 0, 0, 0], ["Ba", "2a", 0, 0, 0.3566], ["Ba", "4b", 0, 0.5, 0.1608], ["Bi", "2a", 0, 0, 0.8048], ["As", "2a", 0, 0, 0.5341], ["O", "2a", 0, 0, 0.1395]], "relaxed_in": "r²SCAN+rVV10", "starting_structure": "a calculated one, made by putting other elements into a structure from the Materials Project or the Crystallography Open Database and relaxing it with the learned potential PET-OMat"}, "ground_state": {"method": "r²SCAN+rVV10", "program": "dft", "energy_above_hull_meV_per_atom": 0, "band_gap_eV": 0.87, "band_gap_with_spin_orbit_eV": 0.5, "magnetic_order": "none"}, "run_times": {"this_property": ["HSE06 single point (7 atoms, 64 k-points): 26 s on 16 vCPUs (Intel Xeon).", "HSE06+SOC single point (7 atoms, 64 k-points): 76 s on 16 vCPUs (AMD EPYC).", "Together these used 27 vCPU-minutes."]}}